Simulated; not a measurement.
{"series": "NiCl* → Ni* + Cl* on NiAl(110)", "what_changes": "the layer that covers the face", "about": "These values are gathered from the members' own records, and the series may have further members that aren't given here. A pair of members is compared in the methods that have both. The methods disagree on it if two put it in opposite orders, each by more than any stated margin, and it's otherwise too close to tell if one is within that margin. Signs are counted likewise. A percentage is null where the mean size is within the margin. Agreement between methods doesn't show that they're right.", "quantities": [{"quantity": "the top above the reactants, in eV", "methods_and_checks": ["Plane-wave PAW DFT. rev-vdW-DF2 made the structures and vibrations, from starts that learned potentials proposed, and r²SCAN+rVV10, optB88-vdW and RPBE are single points on those structures. optB88-vdW is close kin to rev-vdW-DF2, so their agreement shows little. RPBE has no dispersion, so it binds large fragments too weakly, to the slab and to each other. A star marks what is adsorbed. Energies are electronic, with no zero-point energy unless they say so. PET-MAD ran with D3 dispersion. A covered cell keeps its whole layer, and no barrier to getting through that is counted. Against 15 barriers of small molecules on Ru, Rh, Ir and NiAl, derived from measurements (three are those of functionals that match molecular beams, one of them RPBE), the mean absolute error was 0.41 eV (46% of the mean size) in rev-vdW-DF2, 0.50 (55%) in r²SCAN+rVV10, 0.35 (39%) in optB88-vdW and 0.16 (18%) in RPBE. On average rev-vdW-DF2 put the 7 from the gas 0.56 eV (77%) too low, the 5 splittings on the surface 0.29 eV (31%) too low and the 3 recombinations 0.28 eV (22%) too high. In rev-vdW-DF2, 29 differences between them of over 0.2 eV (0.87 on average) were 58% off, and 86% had the right sign. So rev-vdW-DF2 missed our pass mark (0.2 eV and 25%, with differences under 50% off and 85% right in sign). RPBE met it. Trends between faces are barely tested. No measured case had a halogen, a precursor or a large ligand, or was on Mo or a silicide. That check is of clean faces. Among spectators only two values were checked, water's binding among O on Ru and CO's barrier to burning among O on Rh (with 0.44 of a layer, against the measured 0.5), and the mean absolute error was 0.18 eV (20% of the mean size) in rev-vdW-DF2, 0.33 (37%) in r²SCAN+rVV10, 0.18 (21%) in optB88-vdW and 0.27 (30%) in RPBE. These are too few for a pass."], "members": [{"member": "none", "rev-vdW-DF2": 0.44, "r²SCAN+rVV10": 0.49, "optB88-vdW": 0.44, "RPBE": 0.5}, {"member": "CH*, 6 in the cell, or 6.4 a nm²", "note": "Its own record lists doubts.", "rev-vdW-DF2": 0.3, "r²SCAN+rVV10": 0.3, "optB88-vdW": 0.31, "RPBE": 0.31}, {"member": "Al(CH3)*, 7 in the cell, or 7.5 a nm²", "note": "Its own record lists doubts. ", "rev-vdW-DF2": 0.79, "r²SCAN+rVV10": 1.07, "optB88-vdW": 0.69, "RPBE": 0.54}, {"member": "AlCl*, 7 in the cell, or 7.5 a nm²", "note": "On the lowest proposed path DFT found no saddle, and its start relaxed straight to the products. Its own record lists doubts. ", "rev-vdW-DF2": 0.74, "r²SCAN+rVV10": 0.63, "optB88-vdW": 0.83, "RPBE": 0.77}], "agreement": {"margin": 0.05, "all methods but RPBE": {"on_each_member's_sign": {"agree": 4, "disagree": 0}, "on_each_pair's_order": {"agree": 5, "disagree": 1}}, "all methods": {"on_each_member's_sign": {"agree": 4, "disagree": 0}, "on_each_pair's_order": {"agree": 4, "disagree": 1, "too_close_to_tell": 1}}, "r²SCAN+rVV10 against rev-vdW-DF2": {"on_each_member's_sign": {"agree": 4, "disagree": 0}, "on_each_pair's_order": {"agree": 5, "disagree": 0, "too_close_to_tell": 1}, "mean_difference": 0.055, "mean_absolute_difference_as_percent_of_the_mean_size": 19.4, "mean_absolute_difference_in_changes_between_members_as_percent_of_their_mean_size": 68.9}, "optB88-vdW against rev-vdW-DF2": {"on_each_member's_sign": {"agree": 4, "disagree": 0}, "on_each_pair's_order": {"agree": 5, "disagree": 0, "too_close_to_tell": 1}, "mean_difference": 0.0, "mean_absolute_difference_as_percent_of_the_mean_size": 8.8, "mean_absolute_difference_in_changes_between_members_as_percent_of_their_mean_size": 32.8}, "RPBE against rev-vdW-DF2": {"on_each_member's_sign": {"agree": 4, "disagree": 0}, "on_each_pair's_order": {"agree": 4, "disagree": 0, "too_close_to_tell": 2}, "mean_difference": -0.0375, "mean_absolute_difference_as_percent_of_the_mean_size": 15.4, "mean_absolute_difference_in_changes_between_members_as_percent_of_their_mean_size": 53.7}}}]}